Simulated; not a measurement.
{"formula": "Tl2Pb2USe6", "space_group": "C2/m", "property": "effective masses", "method": {"name": "r²SCAN+rVV10 without spin–orbit coupling or phonons, as the bare bands' conductivity masses, averaged over each edge's carriers at 300 K", "program": "The DFT code and BoltzTraP2 26.3.1"}, "notes": ["A carrier's mass is the harmonic mean over directions.", "The distance to the next band is the least at one k-point, among the states within 0.1 eV of the edge.", "A density-of-states mass gives the effective density of states at 300 K, and can lie under the conductivity mass where a band isn't parabolic.", "Values are capped at 50 mₑ. A heavier mass is only rough, and the interpolation's noise can make it far too light.", "In reality an actinide's 5f bands are much changed by spin–orbit coupling and by correlation, which are left out, so the figures for any edge that is made of them are only a rough guide.", "Coordinates of k are in the reciprocal axes of the conventional cell.", "The remaining notes are on the crystal's structure and ground state.", "Without spin–orbit coupling, the gap in r²SCAN+rVV10 of a compound of Pb, Bi or Po can be far wider than the real one, as it is in PbTe and Bi₂Te₃.", "With spin–orbit coupling a gap in r²SCAN+rVV10 is usually too narrow, so it needn't be nearer the real one than the gap without."], "caution": "Some of these results are doubtful; see the notes after them.", "values": {"electron_mass_mₑ": "over 50", "electron_masses_by_direction_mₑ": {"along b": "over 50", "at 3° from a": "over 50", "at 3° from the normal to the ab plane": "over 50"}, "electron_density_of_states_mass_mₑ": 32, "effective_density_of_conduction_states_at_300_K_per_cm3": 4.5e+21, "conduction_bottom_at": "zone-boundary point k = (0, 1, 0.5)", "distance_to_the_next_conduction_band_eV": 0.24, "hole_mass_mₑ": 1.6, "hole_masses_by_direction_mₑ": {"along b": 1.0, "at 12° from [10−1]": 1.4, "at 9° from [101]": 4.8}, "hole_density_of_states_mass_mₑ": 5.5, "effective_density_of_valence_states_at_300_K_per_cm3": 3.2e+20, "valence_top_at": "Γ", "distance_to_the_next_valence_band_eV": 0.01}, "structure": {"cell": {"a": 7.428, "b": 12.755, "c": 7.798, "beta": 109.62}, "sites": [["Tl", "4g", 0, 0.1735, 0], ["Pb", "4h", 0, 0.3299, 0.5], ["U", "2c", 0, 0, 0.5], ["Se", "4i", 0.2189, 0, 0.2845], ["Se", "8j", 0.2253, 0.1486, 0.7133]], "relaxed_in": "r²SCAN+rVV10", "starting_structure": "a calculated one from the Alexandria database"}, "ground_state": {"method": "r²SCAN+rVV10", "program": "dft", "energy_above_hull_meV_per_atom": 60, "magnetic_order": "none"}, "notes_on_the_results": {"notes": ["The conduction band comes within 0.02 eV of its bottom at Γ too.", "Electrons, whose edge lies at the zone-boundary point k = (0, 1, 0.5): 430 mₑ along b, 590 at 3° from a and 2300 at 3° from the normal to the ab plane, with a harmonic mean of 670. Their band comes within 0.02 eV of that edge at Γ, where the gap counts as direct. Their density-of-states mass, with all bands and valleys, is 31.6 mₑ. At the edge's own wavevector, the next band lies 0.26 eV higher. Among the states within 0.1 eV of the edge, that vertical distance falls to about 0.24 eV.", "HSE06 puts the conduction bottom at zone-boundary point k = (0.5, 0.5, 0), so the electrons' masses may differ from these.", "With spin–orbit coupling the valence top is at the zone-boundary point k = (0, 1, 0), so the holes' masses may differ from these."], "on_the_method": {"known_error": "We have no test on bands as narrow as its electrons', whose masses depend strongly on the functional, and whose real carriers often hop as small polarons."}}, "run_times": {"this_property": ["r²SCAN+rVV10 single point with band energies, 6 runs (11 atoms, 84 k-points): from 20 s (bands at 55 k-points) to 58 s (bands at 320 k-points) on 16 vCPUs (Intel Xeon), summing to 3.9 min.", "BoltzTraP2, band interpolation and Boltzmann transport (11 atoms, 8 bands, 666 irreducible k-points): 40 s on 4 vCPUs (AMD EPYC).", "Together these used 65 vCPU-minutes."]}}